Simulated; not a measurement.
{"formula": "Al2Si2O5(OH)4", "space_group": "Cc", "property": "band gap", "method": {"name": "HSE06, without phonons or spin–orbit coupling, but for the values that name the coupling", "program": "dft"}, "notes": ["Coordinates of k are in the reciprocal axes of the conventional cell."], "values": {"band_gap_eV": 7.17, "gap_type": "indirect", "valence_top_at": "zone-boundary point k = (0, 1, 0)", "conduction_bottom_at": "Γ", "least_direct_gap_eV": 7.28, "least_direct_gap_at": "Γ", "band_gap_with_spin_orbit_eV": 7.17}, "structure": {"cell": {"a": 5.136, "b": 8.862, "c": 14.121, "beta": 89.97}, "sites": [["Al", "4a", 0, -0.013, 0], ["Al", "4a", 0.0061, 0.3492, 0.5008], ["H", "4a", 0.1057, 0.4139, 0.0908], ["H", "4a", 0.1744, 0.1349, 0.1335], ["H", "4a", 0.1709, 0.1802, 0.632], ["H", "4a", 0.4066, 0.2756, 0.4193], ["Si", "4a", 0.345, 0.0011, 0.8073], ["Si", "4a", 0.3574, 0.3299, 0.8071], ["O", "4a", 0.073, 0.3872, 0.7756], ["O", "4a", 0.0798, 0.0646, 0.2597], ["O", "4a", 0.1267, 0.1803, 0.5658], ["O", "4a", 0.1893, 0.4958, 0.5683], ["O", "4a", 0.1901, 0.1328, 0.0655], ["O", "4a", 0.3139, 0.3699, 0.4247], ["O", "4a", 0.3145, 0.0133, 0.9203], ["O", "4a", 0.3918, 0.1645, 0.7582], ["O", "4a", 0.3899, 0.321, 0.9203]], "relaxed_in": "r²SCAN+rVV10", "starting_structure": "a calculated one from the Materials Project"}, "ground_state": {"method": "r²SCAN+rVV10", "program": "dft", "energy_above_hull_meV_per_atom": 9, "band_gap_eV": 5.88, "magnetic_order": "none"}, "notes_on_the_results": {"notes": ["Spin–orbit coupling doesn't change the gap in r²SCAN on this structure, and so is taken not to change HSE06's."], "on_the_method": {"known_error": "In our tests on 19 crystals other than halides to which it gave over 6 eV, HSE06 missed the measured gap, mostly an edge of absorption, by 0.65 eV on average, and was usually too narrow."}}, "run_times": {"this_property": ["HSE06 single point with band energies (34 atoms, 30 k-points, bands at 5 k-points): 32 s on 16 vCPUs (AMD EPYC).", "r²SCAN single point (34 atoms, 32 k-points): 15 s on 4 vCPUs (AMD EPYC).", "r²SCAN single point (34 atoms, 120 k-points): 12 s on 16 vCPUs (AMD EPYC).", "r²SCAN single point with band energies, 2 runs (34 atoms, 32 k-points): 9 s (bands at 33 k-points) and 20 s (bands at 82 k-points) on 16 vCPUs (AMD EPYC).", "r²SCAN+SOC single point with band energies (34 atoms, 32 k-points, with a search for the band edges over many further k-points): 76 s on 16 vCPUs (AMD EPYC).", "Together these used 41 vCPU-minutes.", "Of these, the runs added for a study of the band edges with spin–orbit coupling (methods run: r²SCAN, r²SCAN+SOC) used 32 vCPU-minutes.", "A calculation may also rest on runs that weren't added for it."]}}